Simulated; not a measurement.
{"formula": "Li6CaI8", "space_group": "Fm-3m", "property": "refractive index and optical absorption", "method": {"name": "r²SCAN+rVV10 by independent particles, moved to HSE06's gap, without excitons, local fields, phonons or spin–orbit coupling", "program": "dft", "known_error": "In our tests on 54 crystals with direct gaps over 1.2 eV, it missed the refractive index measured below the gap by 3% on average, while Abbe numbers were about a quarter too high, and absorption near the edge was often only half the measured."}, "notes": ["If p, d or f levels of I form a band edge, spin–orbit coupling mixes them, which can brighten a weak or forbidden transition, though not one that parity forbids.", "The onsets rest on HSE06's gap, which is too narrow in such halides, and leave out excitons, which lower a real edge and so take back part of that error. In our tests on five, that gap lay from 1.5 eV under the measured edge of absorption to 0.3 above it.", "The remaining notes are on the crystal's structure and ground state.", "The gap of a halide in r²SCAN+rVV10 is typically 25 to 35% too narrow, by our tests.", "With spin–orbit coupling a gap in r²SCAN+rVV10 is usually too narrow, so it needn't be nearer the real one than the gap without."], "caution": "Some of these results are doubtful; see the notes after them.", "values": {"refractive_index_at_long_wavelengths": 2.0, "electronic_permittivity": 3.98, "refractive_index_at_589_nm": 2.05, "abbe_number": 25, "onset_of_direct_absorption_at_1_per_μm_eV": 5.23, "onset_above_band_gap_eV": 0.06, "onset_of_direct_absorption_at_10_per_μm_eV": 5.57, "direct_absorption_at_589_nm_per_μm": 0, "efficiency_of_an_ideal_solar_cell_0.5_μm_thick_by_direct_absorption_percent": 0.0}, "structure": {"cell": {"a": 12.057}, "sites": [["Li", "24d", 0, 0.25, 0.25], ["Ca", "4a", 0, 0, 0], ["I", "8c", 0.25, 0.25, 0.25], ["I", "24e", 0.2553, 0, 0]], "relaxed_in": "r²SCAN+rVV10", "starting_structure": "a calculated one from the Alexandria database"}, "ground_state": {"method": "r²SCAN+rVV10", "program": "dft", "energy_above_hull_meV_per_atom": 8, "magnetic_order": "none"}, "notes_on_the_results": {"notes": ["Every transition is moved up by 0.43 eV, which makes the least direct gap 5.18 eV, as in HSE06. That is also its band gap.", "The transition across r²SCAN+rVV10's least direct gap, at Γ, is weak: its Kane energy 2|p|²/m is 0.52 eV, as a mean over polarisations. Several states lie at each end, and the Kane energy is summed over those at one end. The first transition at that point whose mean Kane energy is 1 eV or more lies 0.19 eV higher.", "Up to 12 eV, the mean ε₂, smoothed by 0.1 eV, has a peak of 12 at 7.1 eV.", "Spin–orbit coupling, which is left out, narrows the least direct gap by 0.38 eV, and may move the onsets by as much."]}, "run_times": {"this_property": ["HSE06 single point with band energies (15 atoms, 16 k-points, bands at 2 k-points): 60 s on 16 vCPUs (Intel Xeon).", "r²SCAN+rVV10 single point with independent-particle optics (15 atoms, 4×4×4 k-mesh, 165 bands, k·p interpolation between the k-points): 78 s on 4 vCPUs (Intel Xeon).", "r²SCAN+rVV10 single point with independent-particle optics (15 atoms, 4×4×4 k-mesh, 1 k-point for the optics, 48 empty bands): 37 s on 4 vCPUs (Intel Xeon).", "Together these used 24 vCPU-minutes."]}}